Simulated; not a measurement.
{"formula": "Pd(IO3)2", "space_group": "Pbca", "property": "point defect", "of": {"defect": "Nd on Pd's site"}, "method": {"name": "HSE06 supercell at one k-point, with the atoms held where r²SCAN+rVV10 left them after a search in PBEsol, and corrected for its size, with the 4f electrons of Nd held in the core, as many as Nd³⁺ has", "program": "VASP 6.6.1, with our DFT code for the band gap and the permittivities, and pydefect 0.10.1 for the correction", "known_error": "This sort of defect wasn't checked systematically, but donors' levels deeper than 0.1 eV were 0.3 eV from measured ones on average, and anion vacancies' 0.5 eV; any level at which the 4f shell of Nd gains or loses an electron is missing, and so is any charge that needs one."}, "notes": ["Charges from +1 to −1 were calculated, in a supercell of 144 atoms whose images lie 11.9 Å apart. There, at one mean-value k-point, away from Γ, VASP relaxed eleven defect structures with PBEsol, and then, with r²SCAN+rVV10, the best at each charge that the defect held. A relaxation stops, often at its first step in the second functional, once it is predicted to gain under 4 meV more in the first or 8 meV in the second, and that gain is counted. One that runs out of steps may have up to 50 meV left. The size correction (after Kumagai and Oba) uses a static permittivity of 8.5 to 9.7 by axis.", "Only the nearest neighbours are listed, so longer bonds may be left out.", "In such a compound of Pd, HSE06's gap may be too wide as well as too narrow, and the levels' depths err with it.", "The remaining notes are on the crystal's structure and ground state.", "In our tests on compounds of Rh, Ir, Pd, Pt or Au with oxygen or a halogen, the gap in r²SCAN+rVV10 was typically 30 to 50% narrower than HSE06's, which may itself be too wide."], "caution": "Some of these results are doubtful; see the notes after them.", "structure": {"cell": {"a": 5.858, "b": 5.947, "c": 14.876}, "sites": [["Pd", "4a", 0, 0, 0], ["I", "8c", 0.0355, 0.076, 0.3482], ["O", "8c", 0.1178, 0.6764, 0.6054], ["O", "8c", 0.1849, -0.0138, 0.4495], ["O", "8c", 0.2429, 0.7216, 0.2853]], "relaxed_in": "r²SCAN+rVV10", "starting_structure": "a measured one from the Crystallography Open Database"}, "values": {"host_band_gap_eV": 2.85, "stable_charges": [1, 0], "further_charges_may_be_stable": true, "transition_levels": [{"charges": "+1/0", "above_valence_band_eV": 2.04, "below_conduction_band_eV": 0.81}]}, "ground_state": {"method": "r²SCAN+rVV10", "program": "our DFT code", "energy_above_hull_meV_per_atom": 7, "magnetic_order": "none"}, "notes_on_the_results": {"notes": ["VASP then ran HSE06 on two of the defect's structures and on the perfect cell, with the atoms held. Those are the states that were stable in r²SCAN or might become so, and the hybrid hasn't tested any other charge. The valence-band top is the perfect cell's highest level, moved by r²SCAN's step from its k-point to the true top, and the gap of 2.9 eV is HSE06's by our DFT code. These values leave out spin–orbit coupling, which narrows the ground state's gap by 0.04 eV.", "As the Fermi level rises through the gap, the defect's charge goes from +1 to 0. (+1/0) lies 2.04 eV above the valence-band top and 0.81 eV below the conduction-band bottom. No negative state was found to be stable in the gap (but no starting structure put a second electron into the first one's distortion).", "Counting from the valence-band top, the study from r²SCAN+rVV10's energies, in the same gap, has (+1/0) at 2.05 eV. That study's energy at a charge of 0 isn't plain r²SCAN's, whose self-interaction tends to spread a carrier. The trapped electron's energy is taken from its orbital, as calculated in the same structure without that carrier.", "At a charge of +1, it has 7 O at 2.26 to 2.54 Å, where Pd had 4 O at 2.00 Å, and lies 0.7 Å off the site. At a charge of 0, with one unpaired electron and 78% of the atoms' spin on one Pd, it has 7 O at 2.26 to 2.52 Å, where Pd had 4 O at 2.00 Å, and lies 0.8 Å off the site.", "With self-interaction taken out, the study in r²SCAN traps an electron 0.80 eV from the conduction-band bottom, at a charge of 0. Methods can differ by half an eV or more on such a carrier, even on one structure.", "The 4f electrons of Nd are held in the core, so any band edge, level or trapping that they would bring is left out. At a charge of −1 the extra electrons spread widely from each of the search's usual starting structures that settled in PBEsol, whose conduction band lies too low. So four distorted starting structures were relaxed again at a k-point where that band lies 0.13 eV higher. None gave a settled structure with those electrons localised in the gap. A DX centre isn't ruled out."]}, "run_times": {"this_property": ["Our DFT code, r²SCAN single point (36 atoms, 18 k-points): 19 s on 4 vCPUs (AMD EPYC).", "Our DFT code, r²SCAN single point (36 atoms, 80 k-points): 33 s on 16 vCPUs (Intel Xeon).", "Our DFT code, r²SCAN single point with band energies, 3 runs (36 atoms, 18 k-points): from 10 s (bands at 10 k-points) to 27 s (bands at 50 k-points) on 16 vCPUs, summing to 51 s.", "Our DFT code, HSE06 single point with band energies (36 atoms, 36 k-points, bands at 4 k-points): 7.5 min on 32 vCPUs (Intel Xeon).", "Our DFT code, r²SCAN single point with band energies (36 atoms, 36 k-points, bands at 4 k-points): 29 s on 16 vCPUs (Intel Xeon).", "Our DFT code, r²SCAN DFPT Γ-point phonons, permittivity and Born charges with their ground state (36 atoms, 32 k-points, further k-points of its own for the field's response): 3.0 min on 16 vCPUs (AMD EPYC).", "pydefect, finite-size charge corrections, 22 runs: 2 to 5 s each on 4 vCPUs (AMD EPYC), summing to 66 s.", "Its runs, timed or not, include those on the perfect crystal, and the semilocal search for the defect's structures."]}}